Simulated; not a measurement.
{"formula": "LaS", "space_group": "Fm-3m", "property": "relaxed structure and ground state", "method": {"name": "MS2", "program": "VASP 6.6.1", "in_general": "The crystal is relaxed with density functional theory in VASP, a plane-wave PAW code, using MS2, a meta-GGA functional, with spin. DFT starts from a learned potential's guess (PET-MAD or PET-OMat) where that lies near the starting structure, and from the starting structure too where the guess goes far. A few collinear magnetic orders are tried wherever a moment survives, and the relaxation keeps the starting symmetry unless such an order lowers it. All this is at 0 K, for perfectly ordered crystals, without zero-point energy, spin–orbit coupling, a Hubbard U or long-range dispersion forces. VASP gives the energies, forces and stresses, and our own optimiser moves the atoms and the cell, with the stress corrected for the finite cutoff. In our tests, runs on one structure settled in states up to 0.17 eV per atom apart, and volumes were up to 8% too small."}, "values": {"volume_Å3_per_atom": 25.05, "density_g_per_cm3": 5.67, "formation_energy_eV_per_atom": -2.302, "band_gap_eV": 0.0, "magnetic_order": "none"}, "structure": {"cell": {"a": 5.852}, "sites": [["La", "4a", 0, 0, 0], ["S", "4b", 0.5, 0.5, 0.5]], "relaxed_in": "MS2", "starting_structure": "a measured one from the Crystallography Open Database", "before_relaxation": {"space_group": "Fm-3m", "cell": {"a": 5.854}, "sites": [["La", "4a", 0, 0, 0], ["S", "4b", 0.5, 0.5, 0.5]]}}, "measured": ["Measured at an unlisted temperature: a = 5.854 Å (High Temperature Science 2, 398, 1970; COD 1539531). The relaxed volume is 0.1% smaller."], "notes_on_the_results": {"notes": ["Relaxed LaS: space group Fm-3m, 2 atoms in the primitive cell, 25.05 Å³ per atom, 5.67 g/cm³", "Neighbours: La has 6 S at 2.93 Å [LaS₆ octahedron]. S has 6 La at 2.93 Å.", "Formation energy: −2.302 eV per atom, from double hcp La (space group P6_3/mmc) and orthorhombic S₈ (space group Fddd).", "Magnetism: no moments. No lower state came from starting with parallel spins. The first, coarse run had moments, which died in the relaxation.", "Band gap (MS2): none, so it is a metal. The density of states at the Fermi level, averaged over about 0.1 eV, is 0.57 per eV per atom."]}, "run_times": {"this_calculation": ["VASP, MS2 single point, 3 runs (2 atoms, light settings): from 16 s (5×5×5 k-mesh, spin-polarised) to 31 s (9×9×9 k-mesh, spin-polarised) on 4 vCPUs, summing to 66 s.", "The learned potential PET-OMat, finite-difference Hessian to precondition DFT's relaxation, 3 runs (2 atoms): 6 to 9 s each on 4 vCPUs (Intel Xeon), summing to 22 s.", "VASP, MS2 relaxation, 3 runs (2 atoms): from 1.8 min (13×13×13 k-mesh, 3 steps) to 2.1 min (1,024 k-points, spin-polarised, 2 steps) on 4 vCPUs (AMD EPYC), summing to 6.0 min.", "VASP, MS2 single point with band energies (2 atoms, 1,024 k-points, bands at 96 k-points): 60 s on 4 vCPUs (AMD EPYC).", "Together these used 34 vCPU-minutes."]}}